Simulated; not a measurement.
{"title": "Ligand exchange on a hydrogen-ended face, on Si(100)-(2×1), with one H on each dimer atom: SiH₄ binds at Si–H and loses H as H₂", "sort": "ligand exchange on a hydrogen-ended face", "process": "Steps of this sort occur in a precursor's half-cycle of atomic layer deposition. These molecules and this surface are one of many combinations that were calculated for comparison, and need not be a working process.", "equation": "Si–H* + SiH₄ → Si–SiH₃* + H₂", "notation": "A star marks what is bound to the surface.", "surface": "Si(100)-(2×1), with one H on each dimer atom", "molecules": ["SiH₄, silane", "H₂, hydrogen"], "series": [{"series": "on several surfaces: SiH₄ binds at X–H and loses H as H₂", "what_changes": "the surface", "here": "Si(100)-(2×1), with one H on each dimer atom"}, {"series": "on Si(100)-(2×1), with one H on each dimer atom: MH₄ binds at Si–H and loses H as H₂", "what_changes": "the central atom M", "here": "Si"}, {"series": "on Si(100)-(2×1), with one H on each dimer atom: SiL₄ binds at Si–H and loses L as HL", "what_changes": "the ligand L", "here": "H"}, {"series": "on Si(100)-(2×1), with one H on each dimer atom: a precursor of Si binds at Si–H and loses H as H₂", "what_changes": "the rest of the precursor", "here": "SiH₄"}], "method": {"slab": "The slab was cut from the bulk crystal, with 7 atomic layers and an H-capped back. The lowest 2 layers and their H are held. The cell has r²SCAN+rVV10's own lattice constants. This is the flat monohydride, whereas a wafer that was last cleaned in HF is rougher and richer in H. For this record DFT relaxed all but the 32 held atoms of the slab's 80 (Si₅₆H₂₄), in a periodic cell of 10.87 by 10.87 Å at 90° (1.18 nm²) that is 30 Å high. Any DFT that went into making the slab beforehand, as for its lattice constants, was done in our DFT code, another plane-wave PAW code.", "dft": "Plane-wave PAW DFT in VASP 6.6.1, with a cutoff of 500 eV, a 2×2 mesh of k-points shifted from Γ by 0.5 and 0.5 of a step, Gaussian smearing of 0.01 eV and a dipole correction. Each gas is one molecule in a box, at the same cutoff. The PAW datasets are VASP's H_GW and Si, whose projectors are applied in real space on slabs. Structures were converged on r²SCAN+rVV10's own forces, to 0.03 eV/Å unless a doubt says otherwise, by our optimiser, in which a learned potential only chooses the next point. Each energy is then a single point from a fresh start, with its total moment held at a whole number. Where a closed shell on a slab had orbitals that polarise easily, or a narrow gap, a start with opposed moments was tried too, and a triplet if that won, if the gap was narrow or, in r²SCAN+rVV10, if one atom had filled and empty levels close together. A molecule with a small gap was tried at other total moments. Other methods began from r²SCAN+rVV10's moments, and on a slab kept an open shell's total. The lowest state is given, and that search can miss a lower one. The values in HSE06-D3(BJ), rev-vdW-DF2 and RPBE are such single points on r²SCAN+rVV10's structures, and not those methods' own minima or saddles. RPBE has no dispersion term, so can put a state that dispersion binds, as it does a large adsorbed molecule, far too high. Short launches in RPBE start each run, seed its spins, and print the charges of r²SCAN+rVV10's orbitals, which they then hold still. Their energies and forces, of which VASP can warn, aren't used.", "search": "Paths were searched with the potential PET-MAD (PET-MAD-S 1.6, learned from r²SCAN without spin), with D3(BJ) added. From 2 choices of reacting atoms it relaxed 218 poses with the bonds half made, tried to climb from 35 of them to saddles, and drove the bonds from 20 other starts, and found 17 paths, repeats included. A second learned potential made 137 further searches for saddles and relaxed 200 poses of the adsorbed gas. 8 of the lowest paths were then tried in DFT. The record gives one that runs downhill from the gas if there is one, and otherwise the lowest, preferring those without side reactions. Each saddle has a negative curvature in DFT, and was followed down on both sides. A lower path, or another reaction altogether, may exist. Any barrier between the gas and the path's start wasn't searched for in DFT.", "clusters": "A value “on a cluster” is the slab's in HSE06-D3(BJ), plus the named method's less HSE06-D3(BJ)'s on H14Si5, which is cut from each structure around the reacting atoms, with H on its 8 cut bonds. A gas is its own cluster. Those runs are PySCF's, all-electron and scalar-relativistic (X2C), with density fitting and no counterpoise correction. The functionals are in x2c-TZVPPall with added diffuse functions, and the VV10 and rVV10 terms are evaluated on densities that were converged without them. CCSD(T) is on restricted Hartree–Fock orbitals in x2c-TZVPPall, with a frozen core, and without the empty natural orbitals that MP2 and HSE06 hardly fill. MP2 adds those orbitals and the step to x2c-QZVPPall with diffuse functions, without extrapolating. Whatever the cluster leaves out, such as most of a molecule's binding by dispersion, stays the hybrid's. As a test of the cut, the change from r²SCAN+rVV10 to HSE06-D3(BJ) in the barrier differs by 0.01 eV between cluster and slab, or 0% of that value. In six other cases, ωB97M-V's values on a cluster lay a mean 0.07 eV (6%) from its values on the whole slab in our DFT code, mostly binding more, and 0.19 eV (25%) for one adsorption.", "zero_point_terms": "They are harmonic, from the vibrations of 11 atoms at and around the reacting bonds, with all the others held. Each is for r²SCAN+rVV10's own states, and needn't suit a method whose value is between others. DFT's are from central differences of 0.03 Å, which soften the turning of an X–H, so that a free H₂'s or HF's reads up to about 200i cm⁻¹. "}, "known_errors": ["This sort of step hasn't been checked against measurements. Where 17 of our saddles' energies from the gas were set against experiments, mostly for small molecules on silicon and metals, r²SCAN+rVV10 was off by 0.38 eV on average (70% of their mean size), and too low in 16. On the same structures the error was 0.30 eV (55%) in rev-vdW-DF2, 0.28 eV (51%) in RPBE. These checks, and any counts of repeated searches, are from calculations in our DFT code, another code. On our DFT code's structures for 81 cases, VASP's barriers and energies differed from that code's by a mean 0.016 eV in r²SCAN+rVV10 (1.4% of their mean size), by 0.009 eV or less in HSE06-D3(BJ) and RPBE (under 1%), and by 0.031 eV in rev-vdW-DF2 (3%). In the 38 quickest of 64 cases that were repeated whole, r²SCAN+rVV10's values differed by a median 0.013 eV (1%). But three of those searches ended with another path or site, and had values up to fourfold, or 1.5 eV, apart.", "In 97 random steps of this kind, searched with one potential, a second search with twice the tries found a path more than 0.1 eV lower, or one with no barrier, in 16, where barriers averaged 0.9 eV. Three slower ones hadn't ended, and neither search can find a mechanism that wasn't among its routes.", "In our DFT code, a finer k-mesh moved barriers and reaction energies by under 0.01 eV on average (under 1%), and by 0.17 eV at most.", "Energies are electronic ones, extrapolated to no smearing, with no zero-point, thermal or entropy terms and no spin–orbit coupling. They hold for this slab and coverage, and the slab's size wasn't varied for this case."], "reacting_bonds": {"site_and_mechanism": "at a SiH bonded to three Si, with that group's own hydrogen", "bonds_to_form": ["H79–H83", "Si81–Si55"], "bonds_to_break": ["Si55–H79", "Si81–H83"]}, "outcome": "One saddle was found on the path.", "values": [{"quantity": "barrier", "definition": "The energy of the saddle less that of the path's start.", "eV": {"r²SCAN+rVV10": 2.48, "CCSD(T) on a cluster": 2.93, "HSE06-D3(BJ)": 2.5, "rev-vdW-DF2": 2.41, "RPBE": 2.51, "ωB97M-V on a cluster": 2.85}, "agreement": "The slab's 3 methods with dispersion span 0.09 eV, or 4% of r²SCAN+rVV10's value.", "zero_point_term_to_add_eV": {"r²SCAN+rVV10": -0.06}}, {"quantity": "saddle's energy from the gas", "definition": "The energy of the saddle less that of the reactants apart. It's negative where the saddle lies below the gas's level.", "eV": {"r²SCAN+rVV10": 2.29, "CCSD(T) on a cluster": 2.66, "HSE06-D3(BJ)": 2.2, "rev-vdW-DF2": 2.19, "RPBE": 2.69, "ωB97M-V on a cluster": 2.58}, "agreement": "The slab's 3 methods with dispersion agree on the sign, and span 0.10 eV, or 4% of r²SCAN+rVV10's value. RPBE, without dispersion, has the same sign as r²SCAN+rVV10.", "zero_point_term_to_add_eV": {"r²SCAN+rVV10": -0.02}}, {"quantity": "reverse barrier", "definition": "The energy of the saddle less that of the path's end.", "eV": {"r²SCAN+rVV10": 2.47, "CCSD(T) on a cluster": 2.84, "HSE06-D3(BJ)": 2.52, "rev-vdW-DF2": 2.46, "RPBE": 2.61, "ωB97M-V on a cluster": 2.73}, "agreement": "The slab's 3 methods with dispersion span 0.06 eV, or 2% of r²SCAN+rVV10's value.", "zero_point_term_to_add_eV": {"r²SCAN+rVV10": 0.05}}, {"quantity": "largest rise", "definition": "Each method's own largest rise from one state to a later one, between the reactants and the products, among the states that it calculated. In r²SCAN+rVV10 it's from the path's start to the saddle.", "eV": {"r²SCAN+rVV10": 2.48, "CCSD(T) on a cluster": 2.93, "HSE06-D3(BJ)": 2.5, "rev-vdW-DF2": 2.41, "RPBE": 2.69, "ωB97M-V on a cluster": 2.85}, "agreement": "The slab's 3 methods with dispersion span 0.09 eV, or 4% of r²SCAN+rVV10's value.", "zero_point_term_to_add_eV": {"r²SCAN+rVV10": -0.06}}, {"quantity": "adsorption energy", "definition": "The energy of the path's start less that of the reactants apart. It's negative where the gas binds, before it reacts. Only places near the reacting sites were searched.", "eV": {"r²SCAN+rVV10": -0.2, "CCSD(T) on a cluster": -0.27, "HSE06-D3(BJ)": -0.3, "rev-vdW-DF2": -0.22, "RPBE": 0.18, "ωB97M-V on a cluster": -0.28}, "agreement": "The slab's 3 methods with dispersion agree on the sign, and span 0.10 eV, or 50% of r²SCAN+rVV10's value. RPBE, without dispersion, has the opposite sign to r²SCAN+rVV10.", "zero_point_term_to_add_eV": {"r²SCAN+rVV10": 0.04}}, {"quantity": "reaction energy", "definition": "The energy of the products apart less that of the reactants apart. It's negative where the step releases energy. The surface after was relaxed from this path's end, and may not be in its lowest form.", "eV": {"r²SCAN+rVV10": -0.17, "CCSD(T) on a cluster": -0.15, "HSE06-D3(BJ)": -0.27, "rev-vdW-DF2": -0.24, "RPBE": 0.02, "ωB97M-V on a cluster": -0.12}, "agreement": "The slab's 3 methods with dispersion agree on the sign, and span 0.10 eV, or 59% of r²SCAN+rVV10's value.", "zero_point_term_to_add_eV": {"r²SCAN+rVV10": -0.11}}, {"quantity": "reaction energy before anything leaves", "definition": "The energy of the path's end less that of the reactants apart.", "eV": {"r²SCAN+rVV10": -0.19, "CCSD(T) on a cluster": -0.18, "HSE06-D3(BJ)": -0.32, "rev-vdW-DF2": -0.27, "RPBE": 0.08, "ωB97M-V on a cluster": -0.15}, "agreement": "The slab's 3 methods with dispersion agree on the sign, and span 0.13 eV, or 68% of r²SCAN+rVV10's value. RPBE, without dispersion, has the opposite sign to r²SCAN+rVV10.", "zero_point_term_to_add_eV": {"r²SCAN+rVV10": -0.07}}, {"quantity": "desorption energy of what leaves", "definition": "The energy of the products apart less that of the path's end. It includes the surface's relaxation afterwards, and no barrier to it was searched for.", "eV": {"r²SCAN+rVV10": 0.02, "CCSD(T) on a cluster": 0.03, "HSE06-D3(BJ)": 0.04, "rev-vdW-DF2": 0.03, "RPBE": -0.06, "ωB97M-V on a cluster": 0.04}, "agreement": "The slab's 3 methods with dispersion agree on the sign, and span 0.02 eV.", "zero_point_term_to_add_eV": {"r²SCAN+rVV10": -0.04}}], "rate_constants": {"about": "log₁₀ of rates in s⁻¹ over one saddle at one site, by harmonic transition-state theory. Each takes its method's energies, and r²SCAN+rVV10's quantum vibrations of the atoms that the zero-point terms cover, with those under 50 cm⁻¹ raised to that. The spread is that of the methods with dispersion. It isn't the whole error, since tunnelling, other paths, anharmonic motion and the other atoms' entropy are left out. None is given where a barrier is too low for the theory, or from a molecule that the method binds by under 3kT. They haven't been checked against measurements, and aren't rates of growth or etching.", "tables": [{"of": "From the gas over the saddle. It's for a free site and an ideal gas at 1 Torr, and holds while adsorbed molecules mostly desorb again. None is given where they would mostly fill the site.", "rates": [{"celsius": 100, "log10_per_second": {"r²SCAN+rVV10": -27.6, "CCSD(T) on a cluster": -32.6, "HSE06-D3(BJ)": -26.4, "rev-vdW-DF2": -26.2, "RPBE": -33.0, "ωB97M-V on a cluster": -31.5}, "spread_in_decades": 6.4}, {"celsius": 200, "log10_per_second": {"r²SCAN+rVV10": -21.0, "CCSD(T) on a cluster": -25.0, "HSE06-D3(BJ)": -20.1, "rev-vdW-DF2": -20.0, "RPBE": -25.3, "ωB97M-V on a cluster": -24.1}, "spread_in_decades": 5.0}, {"celsius": 300, "log10_per_second": {"r²SCAN+rVV10": -16.8, "CCSD(T) on a cluster": -20.0, "HSE06-D3(BJ)": -16.0, "rev-vdW-DF2": -15.9, "RPBE": -20.3, "ωB97M-V on a cluster": -19.3}, "spread_in_decades": 4.1}, {"celsius": 400, "log10_per_second": {"r²SCAN+rVV10": -13.7, "CCSD(T) on a cluster": -16.5, "HSE06-D3(BJ)": -13.1, "rev-vdW-DF2": -13.0, "RPBE": -16.7, "ωB97M-V on a cluster": -15.9}, "spread_in_decades": 3.5}]}, {"of": "From the path's start over the saddle. The molecule can desorb instead, so this doesn't rank gases by how readily they react.", "rates": [{"celsius": 100, "log10_per_second": {"r²SCAN+rVV10": -20.8, "CCSD(T) on a cluster": -26.8, "HSE06-D3(BJ)": -21.0, "rev-vdW-DF2": -19.7, "RPBE": null, "ωB97M-V on a cluster": -25.8}, "spread_in_decades": 7.1}, {"celsius": 200, "log10_per_second": {"r²SCAN+rVV10": -13.9, "CCSD(T) on a cluster": -18.6, "HSE06-D3(BJ)": -14.0, "rev-vdW-DF2": -13.1, "RPBE": null, "ωB97M-V on a cluster": -17.8}, "spread_in_decades": 5.5}, {"celsius": 300, "log10_per_second": {"r²SCAN+rVV10": -9.4, "CCSD(T) on a cluster": -13.3, "HSE06-D3(BJ)": -9.5, "rev-vdW-DF2": -8.7, "RPBE": null, "ωB97M-V on a cluster": -12.6}, "spread_in_decades": 4.6}, {"celsius": 400, "log10_per_second": {"r²SCAN+rVV10": null, "CCSD(T) on a cluster": -9.6, "HSE06-D3(BJ)": -6.4, "rev-vdW-DF2": -5.7, "RPBE": null, "ωB97M-V on a cluster": -9.0}}]}]}, "notes": ["A separate search over sites and conformers found no product of this equation alone that lies more than 0.05 eV below this path's.", "HSE06-D3(BJ)'s exact exchange is on VASP's coarser grid (PRECFOCK = Fast). "], "states": {"about": "All of these are r²SCAN+rVV10's, unless a key names another method. An atom's number is its place in the cell, and a bonded neighbour is any atom within about 1.3 times the sum of the covalent radii, which at a saddle can be a mere contact. Energies count from the surface before the step, with any arriving gas far away. An imaginary wavenumber is from DFT's curvature along a direction that the optimiser's model gave, so its size is roughly a lower limit. Stiff vibrations are the harmonic ones above 1300 cm⁻¹, of the atoms around the reacting bonds alone. A slab's gap and edges are those of the whole thin slab at its k-points, surface states and underside included, so they aren't the material's own. Those points omit Γ, so they can overstate even the slab's gap, and serve only to compare states. Where a molecule has no bound empty level, its LUMO is a state of its box. The dipole is the whole cell's, and is positive where its positive end is on top. Bader's charges are left out where their basins were doubtful, and on a slab with covalent bonds between like atoms, where their signs can mislead. Hirshfeld's are on another scale, and are usually several times smaller. ", "in_order": [{"state": "the surface before the step", "is": "a minimum", "lengths_Å": {"Si55–H79": 1.49}, "stiff_vibrations_per_cm": [2152, 2159], "bonded_neighbours_Å": {"Si55": "H79 1.49, Si47 2.35, Si42 2.36, Si54 2.41", "H79": "Si55 1.49"}, "hirshfeld_charges_e": {"Si55": 0.07, "H79": -0.07}, "gap_eV": {"r²SCAN+rVV10": 1.69, "HSE06-D3(BJ)": 2.12}, "band_edges_from_the_vacuum_eV": {"r²SCAN+rVV10": {"highest_filled": -5.26, "lowest_empty": -3.56}, "HSE06-D3(BJ)": {"highest_filled": -5.5, "lowest_empty": -3.38}}, "dipole_e_Å": 0.04}, {"state": "the arriving gas", "is": "a molecule of SiH₄", "lengths_Å": {"Si81–H83": 1.48}, "stiff_vibrations_per_cm": [2233, 2242, 2243, 2244], "bonded_neighbours_Å": {"Si81": "H82 1.48, H84 1.48, H83 1.48, H85 1.48", "H83": "Si81 1.48"}, "hirshfeld_charges_e": {"Si81": 0.29, "H83": -0.07}, "homo_lumo_gap_eV": {"r²SCAN+rVV10": 8.76, "HSE06-D3(BJ)": 9.01}}, {"state": "the path's start", "is": "a minimum", "energy_eV": -0.2, "lengths_Å": {"H79–H83": 2.73, "Si81–Si55": 4.15, "Si55–H79": 1.49, "Si81–H83": 1.48}, "stiff_vibrations_per_cm": [2153, 2161, 2217, 2227, 2234, 2238], "bonded_neighbours_Å": {"Si55": "H79 1.49, Si42 2.36, Si47 2.36, Si54 2.40", "H79": "Si55 1.49", "Si81": "H82 1.48, H83 1.48, H84 1.48, H85 1.48", "H83": "Si81 1.48"}, "hirshfeld_charges_e": {"Si55": 0.07, "H79": -0.07, "Si81": 0.27, "H83": -0.07}, "gap_eV": {"r²SCAN+rVV10": 1.69, "HSE06-D3(BJ)": 2.12}, "dipole_e_Å": 0.04}, {"state": "the saddle", "is": "a saddle", "energy_eV": 2.29, "lengths_Å": {"H79–H83": 1.06, "Si81–Si55": 2.52, "Si55–H79": 1.83, "Si81–H83": 1.66}, "angles_deg": {"Si55–H79–H83": 152, "Si81–H83–H79": 81, "H79–Si55–Si81": 46, "H83–Si81–Si55": 82}, "imaginary_wavenumber_per_cm": 1139, "stiff_vibrations_per_cm": [1376, 1709, 2029, 2075, 2134, 2153], "bonded_neighbours_Å": {"Si55": "H79 1.83, Si42 2.35, Si47 2.38, Si54 2.41, Si81 2.52", "H79": "Si81 1.82, Si55 1.83", "Si81": "H84 1.49, H85 1.50, H82 1.51, H83 1.66, H79 1.82, Si55 2.52", "H83": "Si81 1.66"}, "hirshfeld_charges_e": {"Si55": 0.04, "H79": -0.01, "Si81": 0.21, "H83": -0.02}, "gap_eV": {"r²SCAN+rVV10": 1.7, "HSE06-D3(BJ)": 2.13}, "dipole_e_Å": 0.04}, {"state": "the path's end", "is": "a minimum", "energy_eV": -0.19, "lengths_Å": {"H79–H83": 0.75, "Si81–Si55": 2.34, "Si55–H79": 3.91, "Si81–H83": 3.4}, "stiff_vibrations_per_cm": [2157, 2189, 2204, 2210, 4345], "bonded_neighbours_Å": {"Si55": "Si81 2.34, Si47 2.36, Si42 2.36, Si54 2.41", "H79": "H83 0.75", "Si81": "H85 1.49, H84 1.49, H82 1.49, Si55 2.34", "H83": "H79 0.75"}, "hirshfeld_charges_e": {"Si55": 0.01, "H79": -0.01, "Si81": 0.2, "H83": 0.0}, "gap_eV": {"r²SCAN+rVV10": 1.7, "HSE06-D3(BJ)": 2.13}, "dipole_e_Å": 0.04}, {"state": "the surface after the step", "is": "a minimum", "lengths_Å": {"Si81–Si55": 2.33}, "stiff_vibrations_per_cm": [2150, 2194, 2208, 2211], "bonded_neighbours_Å": {"Si55": "Si81 2.33, Si47 2.36, Si42 2.36, Si54 2.41", "Si81": "H85 1.48, H84 1.49, H82 1.49, Si55 2.33"}, "hirshfeld_charges_e": {"Si55": 0.01, "Si81": 0.2}, "gap_eV": {"r²SCAN+rVV10": 1.7, "HSE06-D3(BJ)": 2.13}, "band_edges_from_the_vacuum_eV": {"r²SCAN+rVV10": {"highest_filled": -5.27, "lowest_empty": -3.57}, "HSE06-D3(BJ)": {"highest_filled": -5.52, "lowest_empty": -3.39}}, "dipole_e_Å": 0.03}, {"state": "the leaving gas", "is": "a molecule of H₂", "lengths_Å": {"H79–H83": 0.74}, "stiff_vibrations_per_cm": [4377], "bonded_neighbours_Å": {"H79": "H83 0.74", "H83": "H79 0.74"}, "hirshfeld_charges_e": {"H79": 0.0, "H83": 0.0}, "homo_lumo_gap_eV": {"r²SCAN+rVV10": 10.86, "HSE06-D3(BJ)": 11.46}}]}, "structures": {"about": "Positions in Å of the reacting groups and the atoms that hold them, with the vacuum along +z. The slab is periodic in its plane, so two bonded atoms may be printed a cell apart. The minima and saddles are r²SCAN+rVV10's.", "the path's start": "Si42 6.87 9.43 13.72; Si47 9.59 12.15 13.73; Si54 10.37 8.65 14.93; Si55 8.67 10.35 14.94; H79 8.30 10.69 16.34; Si81 7.83 13.29 17.73; H82 7.39 14.59 18.29; H83 6.77 12.28 17.95; H84 9.09 12.85 18.38; H85 8.07 13.46 16.27", "the saddle": "Si42 6.86 9.44 13.70; Si47 9.59 12.14 13.71; Si54 10.38 8.67 14.94; Si55 8.65 10.34 14.93; H79 7.99 10.00 16.61; Si81 8.02 11.79 16.90; H82 8.01 13.29 17.12; H83 7.60 10.32 17.54; H84 9.38 11.44 17.40; H85 6.70 11.64 16.20", "the path's end": "Si42 6.87 9.44 13.73; Si47 9.60 12.14 13.70; Si54 10.36 8.67 14.94; Si55 8.66 10.37 14.95; H79 8.68 7.80 17.89; Si81 8.11 11.15 17.08; H82 7.69 12.57 16.97; H83 8.26 8.05 18.45; H84 9.30 11.08 17.98; H85 7.00 10.37 17.69"}, "run_times": ["search for the step's paths with the learned potential PET-MAD and D3(BJ) (85 atoms): 3,196 s on 16 vCPUs (AMD EPYC).", "first guesses at the step's saddles with the learned potential PET-MAD and D3(BJ) (85 atoms): 364 s on 16 vCPUs (AMD EPYC).", "searches for saddles and their ends with a learned potential, and not DFT, 3 runs (85 atoms): 10 to 192 s each on one shared H100.", "relaxations with a learned potential, and not DFT, 2 runs (83 to 85 atoms): 18 to 24 s each on one shared H100.", "checks of the proposed structures with the learned potential PET-MAD and D3(BJ), 2 runs (85 atoms): 31 to 67 s each on 8 vCPUs (AMD EPYC).", "search for the lowest product with the learned potential PET-MAD and D3(BJ) (85 atoms): 191 s on 16 vCPUs (AMD EPYC).", "single points of a molecule or a capped cluster in HSE06-D3(BJ), ωB97M-V, r²SCAN+rVV10, in a triple-zeta basis, in PySCF, 7 runs (2 to 19 atoms): 8 to 152 s each on 8 vCPUs (AMD EPYC).", "CCSD(T) of a molecule or a capped cluster in a triple-zeta basis, with MP2 in a quadruple-zeta one, in PySCF, 7 runs (2 to 19 atoms): 5 to 206 s each on 8 vCPUs (AMD EPYC)."]}